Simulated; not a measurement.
{"series": "Ions by the loss of H from MoH₅₋ₙFₙ, in the gas", "what_changes": "the number of H ligands that F replaces, n", "about": "These values are gathered from the members' own records, and the series may have further members that aren't given here. A pair of members is compared in the methods that have both. The methods disagree on it if two put it in opposite orders, each by more than any stated margin, and it's otherwise too close to tell if one is within that margin. Signs are counted likewise. A percentage is null where the mean size is within the margin. Agreement between methods doesn't show that they're right.", "quantities": [{"quantity": "the threshold at 0 K of dissociative attachment, with the electron on what is lost, in eV", "methods_and_checks": ["A threshold is the least energy that an electron has to bring for the parts at rest, with no barrier or resonance calculated, and a negative one means that the step gives out energy. Single points in PySCF, in a triple-zeta basis with diffuse functions (quadruple zeta for CCSD(T)), on ωB97X-D3(BJ) structures, with a shared spin–orbit shift and, unless the value is vertical, zero-point energy. A member may never have been made. Each ion has the lowest form that any start reached. Other isomers weren't searched for, and may lie lower. Thresholds of attachment aren't checked against measurements."], "members": [{"member": "e⁻ + MoH5 → MoH4 + H⁻", "ωB97M-V": 1.31, "PBE0-D3(BJ)": 1.45, "r²SCAN-D4": 1.42, "B2GP-PLYP-D3(BJ)": 1.56, "CCSD(T)": 1.44}, {"member": "e⁻ + MoH2F3 → MoHF3 + H⁻", "ωB97M-V": 0.96, "PBE0-D3(BJ)": 1.09, "r²SCAN-D4": 1.12, "B2GP-PLYP-D3(BJ)": 1.15, "CCSD(T)": 1.05}, {"member": "e⁻ + MoHF4 → MoF4 + H⁻", "ωB97M-V": 0.97, "PBE0-D3(BJ)": 1.08, "r²SCAN-D4": 1.25, "B2GP-PLYP-D3(BJ)": 1.19, "CCSD(T)": 1.09}], "agreement": {"margin": 0.05, "all methods": {"on_each_member's_sign": {"agree": 3, "disagree": 0}, "on_each_pair's_order": {"agree": 2, "disagree": 0, "too_close_to_tell": 1}}, "PBE0-D3(BJ) against ωB97M-V": {"on_each_member's_sign": {"agree": 3, "disagree": 0}, "on_each_pair's_order": {"agree": 2, "disagree": 0, "too_close_to_tell": 1}, "mean_difference": 0.127, "mean_absolute_difference_as_percent_of_the_mean_size": 11.7, "mean_absolute_difference_in_changes_between_members_as_percent_of_their_mean_size": 8.6}, "r²SCAN-D4 against ωB97M-V": {"on_each_member's_sign": {"agree": 3, "disagree": 0}, "on_each_pair's_order": {"agree": 2, "disagree": 0, "too_close_to_tell": 1}, "mean_difference": 0.183, "mean_absolute_difference_as_percent_of_the_mean_size": 17.0, "mean_absolute_difference_in_changes_between_members_as_percent_of_their_mean_size": 48.6}, "B2GP-PLYP-D3(BJ) against ωB97M-V": {"on_each_member's_sign": {"agree": 3, "disagree": 0}, "on_each_pair's_order": {"agree": 2, "disagree": 0, "too_close_to_tell": 1}, "mean_difference": 0.22, "mean_absolute_difference_as_percent_of_the_mean_size": 20.4, "mean_absolute_difference_in_changes_between_members_as_percent_of_their_mean_size": 17.1}, "CCSD(T) against ωB97M-V": {"on_each_member's_sign": {"agree": 3, "disagree": 0}, "on_each_pair's_order": {"agree": 2, "disagree": 0, "too_close_to_tell": 1}, "mean_difference": 0.113, "mean_absolute_difference_as_percent_of_the_mean_size": 10.5, "mean_absolute_difference_in_changes_between_members_as_percent_of_their_mean_size": 11.4}}}, {"quantity": "the threshold at 0 K of dissociative ionisation, in eV", "methods_and_checks": ["A threshold is the least energy that an electron has to bring for the parts at rest, with no barrier or resonance calculated, and a negative one means that the step gives out energy. Single points in PySCF, in a triple-zeta basis with diffuse functions (quadruple zeta for CCSD(T)), on ωB97X-D3(BJ) structures, with a shared spin–orbit shift and, unless the value is vertical, zero-point energy. A member may never have been made. Each ion has the lowest form that any start reached. Other isomers weren't searched for, and may lie lower. The check that follows covers only the members that are marked as within it. On 16 measured thresholds of dissociative ionisation (of halomethanes, three hydrides and three carbonyls), ωB97M-V is off by a mean of 0.25 eV (2.1%), which passes the limit of 3% that was set beforehand, as do its trends."], "members": [{"member": "e⁻ + MoH5 → MoH4⁺ (rearranged) + H + 2 e⁻", "note": "MoH4⁺ has 1 new H–H contact at a bonding distance (0.80 Å). So this value isn't comparable with an intact ion's.", "ωB97M-V": 10.0, "PBE0-D3(BJ)": 9.94, "r²SCAN-D4": 10.18, "B2GP-PLYP-D3(BJ)": 9.95, "CCSD(T)": 10.06}, {"member": "e⁻ + MoH2F3 → MoHF3⁺ + H + 2 e⁻", "ωB97M-V": 11.28, "PBE0-D3(BJ)": 11.2, "r²SCAN-D4": 11.13, "B2GP-PLYP-D3(BJ)": 11.16, "CCSD(T)": 11.31}, {"member": "e⁻ + MoHF4 → MoF4⁺ + H + 2 e⁻", "ωB97M-V": 11.3, "PBE0-D3(BJ)": 11.15, "r²SCAN-D4": 11.13, "B2GP-PLYP-D3(BJ)": 11.16, "CCSD(T)": 11.34}], "agreement": {"margin": 0.05, "all methods": {"on_each_member's_sign": {"agree": 3, "disagree": 0}, "on_each_pair's_order": {"agree": 2, "disagree": 0, "too_close_to_tell": 1}}, "PBE0-D3(BJ) against ωB97M-V": {"on_each_member's_sign": {"agree": 3, "disagree": 0}, "on_each_pair's_order": {"agree": 2, "disagree": 0, "too_close_to_tell": 1}, "mean_difference": -0.0967, "mean_absolute_difference_as_percent_of_the_mean_size": 0.9, "mean_absolute_difference_in_changes_between_members_as_percent_of_their_mean_size": 6.9}, "r²SCAN-D4 against ωB97M-V": {"on_each_member's_sign": {"agree": 3, "disagree": 0}, "on_each_pair's_order": {"agree": 2, "disagree": 0, "too_close_to_tell": 1}, "mean_difference": -0.0467, "mean_absolute_difference_as_percent_of_the_mean_size": 1.5, "mean_absolute_difference_in_changes_between_members_as_percent_of_their_mean_size": 26.9}, "B2GP-PLYP-D3(BJ) against ωB97M-V": {"on_each_member's_sign": {"agree": 3, "disagree": 0}, "on_each_pair's_order": {"agree": 2, "disagree": 0, "too_close_to_tell": 1}, "mean_difference": -0.103, "mean_absolute_difference_as_percent_of_the_mean_size": 1.0, "mean_absolute_difference_in_changes_between_members_as_percent_of_their_mean_size": 6.9}, "CCSD(T) against ωB97M-V": {"on_each_member's_sign": {"agree": 3, "disagree": 0}, "on_each_pair's_order": {"agree": 2, "disagree": 0, "too_close_to_tell": 1}, "mean_difference": 0.0433, "mean_absolute_difference_as_percent_of_the_mean_size": 0.4, "mean_absolute_difference_in_changes_between_members_as_percent_of_their_mean_size": 2.3}}}, {"quantity": "the threshold at 0 K of dissociative attachment, with the electron on what remains, in eV", "methods_and_checks": ["A threshold is the least energy that an electron has to bring for the parts at rest, with no barrier or resonance calculated, and a negative one means that the step gives out energy. Single points in PySCF, in a triple-zeta basis with diffuse functions (quadruple zeta for CCSD(T)), on ωB97X-D3(BJ) structures, with a shared spin–orbit shift and, unless the value is vertical, zero-point energy. A member may never have been made. Each ion has the lowest form that any start reached. Other isomers weren't searched for, and may lie lower. Thresholds of attachment aren't checked against measurements."], "members": [{"member": "e⁻ + MoH5 → MoH4⁻ + H", "ωB97M-V": 0.8, "PBE0-D3(BJ)": 0.81, "r²SCAN-D4": 0.94, "B2GP-PLYP-D3(BJ)": 0.9, "CCSD(T)": 0.86}, {"member": "e⁻ + MoH2F3 → MoHF3⁻ + H", "ωB97M-V": 0.23, "PBE0-D3(BJ)": 0.27, "r²SCAN-D4": 0.49, "B2GP-PLYP-D3(BJ)": 0.23, "CCSD(T)": 0.26}, {"member": "e⁻ + MoHF4 → MoF4⁻ + H", "ωB97M-V": -0.71, "PBE0-D3(BJ)": -0.66, "r²SCAN-D4": -0.29, "B2GP-PLYP-D3(BJ)": -0.7, "CCSD(T)": -0.73}], "agreement": {"margin": 0.05, "all methods": {"on_each_member's_sign": {"agree": 3, "disagree": 0}, "on_each_pair's_order": {"agree": 3, "disagree": 0}}, "PBE0-D3(BJ) against ωB97M-V": {"on_each_member's_sign": {"agree": 3, "disagree": 0}, "on_each_pair's_order": {"agree": 3, "disagree": 0}, "mean_difference": 0.0333, "mean_absolute_difference_as_percent_of_the_mean_size": 5.7, "mean_absolute_difference_in_changes_between_members_as_percent_of_their_mean_size": 2.6}, "r²SCAN-D4 against ωB97M-V": {"on_each_member's_sign": {"agree": 3, "disagree": 0}, "on_each_pair's_order": {"agree": 3, "disagree": 0}, "mean_difference": 0.273, "mean_absolute_difference_as_percent_of_the_mean_size": 47.1, "mean_absolute_difference_in_changes_between_members_as_percent_of_their_mean_size": 18.5}, "B2GP-PLYP-D3(BJ) against ωB97M-V": {"on_each_member's_sign": {"agree": 3, "disagree": 0}, "on_each_pair's_order": {"agree": 3, "disagree": 0}, "mean_difference": 0.0367, "mean_absolute_difference_as_percent_of_the_mean_size": 6.3, "mean_absolute_difference_in_changes_between_members_as_percent_of_their_mean_size": 6.6}, "CCSD(T) against ωB97M-V": {"on_each_member's_sign": {"agree": 3, "disagree": 0}, "on_each_pair's_order": {"agree": 3, "disagree": 0}, "mean_difference": 0.0233, "mean_absolute_difference_as_percent_of_the_mean_size": 6.3, "mean_absolute_difference_in_changes_between_members_as_percent_of_their_mean_size": 5.3}}}]}